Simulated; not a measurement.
{"formula": "Y3RhAu2Zn3", "space_group": "P-62m", "property": "plasma frequency and Fermi velocity", "method": {"name": "r²SCAN", "program": "The DFT code and BoltzTraP2 26.3.1", "known_error": "In our tests on 28 metals, its plasma frequencies missed the measured ones by 13% in the median and were mostly too high, most of all in the magnets Fe and FeSn, at 1.7 and 2.6 times the measured."}, "notes": ["BoltzTraP2 interpolated the bands from 4191 irreducible k-points. The sums over the Fermi surface are at 300 K, without spin–orbit coupling. The plasma frequency is Drude's, unscreened. All electrons are taken to have one mean free path λ, which isn't calculated. Correlations that make electrons heavier are left out."], "values": {"plasma_frequency_eV": 3.89, "rms_fermi_velocity_1e5_m_per_s": 3.82, "resistivity_times_mean_free_path_1e-16_ohm_m2": 13.6, "lowest_plasma_frequency_eV": 3.25, "highest_plasma_frequency_eV": 4.92, "resistivity_times_mean_free_path_along_best_axis_1e-16_ohm_m2": 9.04, "resistivity_times_mean_free_path_along_worst_axis_1e-16_ohm_m2": 18.3}, "structure": {"cell": {"a": 7.22, "c": 4.009}, "sites": [["Y", "3f", 0.3968, 0, 0], ["Rh", "1a", 0, 0, 0], ["Au", "2d", "1/3", "2/3", 0.5], ["Zn", "3g", 0.7661, 0, 0.5]], "relaxed_in": "r²SCAN", "starting_structure": "a calculated one from the Open Quantum Materials Database"}, "ground_state": {"method": "r²SCAN", "program": "dft", "energy_above_hull_meV_per_atom": 21, "magnetic_order": "none"}, "notes_on_the_results": {"notes": ["The plasma frequency is 3.25 eV in the ab plane and 4.92 along c, with a root mean square of 3.89. On their own k-mesh, these sums have 0.80 states per eV and atom at the Fermi level.", "The resistivity times λ is 18.3 × 10⁻¹⁶ Ω m² in the ab plane and 9.04 along c, with a harmonic mean of 13.6."]}, "run_times": {"this_property": ["r²SCAN single point with band energies, 2 runs (9 atoms, 360 k-points): 23 s (bands at 56 k-points) and 29 s (bands at 108 k-points) on 4 vCPUs (AMD EPYC).", "r²SCAN single point with band energies, 11 runs (9 atoms, 360 k-points): from 14 s (bands at 252 k-points) to 48 s (bands at 1,397 k-points) on 16 vCPUs (AMD EPYC), summing to 5.3 min.", "BoltzTraP2, band interpolation and Boltzmann transport, 5 runs (9 atoms): from 6 s (6 bands, 56 irreducible k-points) to 24 s (7 bands, 1,495 irreducible k-points) on 4 vCPUs (AMD EPYC), summing to 52 s.", "BoltzTraP2, band interpolation and Boltzmann transport (9 atoms, 7 bands, 4,191 irreducible k-points): 2.3 min on 32 vCPUs (AMD EPYC).", "Together these used 2.7 vCPU-hours."]}}